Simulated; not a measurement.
{"subject": "A step of wet etching: the Si–Si bond of SiH(SiH₃)F–SiH₃, attacked in water by H₃O⁺ (hydrolysis), with 3 further water molecules", "context": "The cluster is a free molecule that stands for one site of silicon, with no lattice to hold it. The etchant is met in acid baths. Clusters and etchants are crossed systematically, so this needn't be a workable etch, and one step's rate isn't a film's etch rate.", "cluster_smiles": "F[SiH:1]([SiH3])[SiH3:2]", "etchant_smiles": "[OH3+:3]", "numbered_atoms": "1 is the centre, 2 leaves it, and 3 or an atom like it attacks. Protons on N, O, S and halogens are free to move, so the names are of the starting forms.", "total_charge": 1, "method": {"search": "A learned potential (OrbMol-v2), with a correction for the solvent that we fitted to DFT, searched at random for the complexes, intermediates and saddles, with protons passing directly or by way of the other molecules. It kept only paths on which the named etchant breaks the named bond, though a water may bind the centre too, and which leave the cluster's other bonds whole. So an attack by another of the molecules, on another bond or on a capping group may be faster. Most of that search ran on a quicker network that we taught to copy the potential, which then refined the lowest. All structures are closed shells, so no path by way of radicals, or of the solid's own electrons and holes, was searched.", "structures_and_vibrations": "B3LYP-D4 in PySCF, in a C-PCM continuum of water with SMD's radii (but at least 2 Å for metals), then converged the lowest candidates, followed each saddle downhill to both its ends by relaxations in short steps, and gave the vibrations, by differences of its forces. Its basis is def2-SVP on H to F, and def2-TZVP on heavier atoms without the main groups' f functions, with diffuse functions on N, chalcogens and halogens. Every structure, vibration and energy here is from DFT or beyond. ", "energies": "Final energies are single points by PySCF, in the def2-TZVPD basis with density fitting, in SMD's continuum of water at 25 °C, with SMD18's radii for Br and I and at least 2 Å for each metal. Elements past Kr have def2's scalar-relativistic core potentials, and there is no other relativity, no spin–orbit coupling and no counterpoise correction. The second continuum is C-PCM, with 1.2 times the van der Waals radii (1.32 Å for H, and at least 2.4 Å for metals) and no surface tensions. The values in a vacuum are on the same structures. There most ions with two or more negative charges don't bind their last electrons, which only the basis holds in. CCSD(T) is a composite estimate of its basis limit in a vacuum, with ωB97M-V's solvation energy added: Hartree–Fock in quadruple zeta, MP2's correlation extrapolated from triple and quadruple zeta (both by PySCF), and Psi4's DLPNO-CCSD(T) less its local MP2 in triple zeta, with its normal cut-offs, but for a tight one on pairs and looser ones on triples. The bases are jun-cc-pV(n+d)Z for H, B to F and Al to Cl, cc-pwCVnZ for the d block, and aug-cc-pwCVnZ less its highest diffuse shell for the heavier p block, with core potentials from Cu on. The d block's outer cores and the heavier p block's d shells are correlated, and other cores are frozen. On 14 small reactions of ours, the local approximation was 0.014 eV (0.6% of their mean size) from canonical CCSD(T) on average, and at most 0.04 eV (3%), and bound every complex a little too weakly.", "charges_and_bond_orders": "Charges, Wiberg's bond orders (both in intrinsic atomic orbitals) and frontier levels are ωB97M-V's in SMD. Atoms are numbered by their lines in that point's own structure, and angles are in degrees.", "free_energies": "A free energy adds to each method's energy the zero-point and thermal terms of a rigid rotor and harmonic oscillator, with Grimme's free-rotor entropy for soft modes, at 1 mol/L. Each state is the lowest arrangement that was found for it, with no symmetry number or entropy of conformers, so values are for one bond. Changes of conformer and of hydrogen bonds, the moves of protons away from an intermediate's centre or within the reactants' and products' complexes, and a metal's uptake of water are all taken to be fast.", "barriers_and_rates": "The barrier is the largest rise in free energy along the path, from the separate reactants, their complex, or any intermediate that is reached before that rise's top. B3LYP-D4, with estimated thermal terms, judges which minima off the path are so reached. But where such a minimum seemed deep enough to raise the barrier, and its way in lay within about 30 kJ/mol of that top, ωB97M-V at 25 °C settles it for all methods. Every method's barrier is along the path that is lowest by ωB97M-V, which needn't be its own lowest. Rates are Eyring's, with no tunnelling or recrossing. The continuum is that of pure water at 25 °C at every temperature, which is a rough stand-in for a hot or concentrated bath, and its own entropy is counted in the energy. Bringing molecules together costs a gas's entropy here, so a barrier from the separate reactants probably grows too fast with temperature, by roughly 15 kJ/mol in 100 K, and these rates give no reliable activation energy."}, "known_errors": "These calculations missed their check against measurements, in every method. On 31 measured rates of molecules in water, ωB97M-V's barriers are 13 kJ/mol (17%) off on average, which is over a hundredfold in rate. It orders 49 of 53 clearly different pairs of molecules' rates rightly, but its differences are about as far off as the measured ones are large. Against 19 etch rates of Si, Ge and their compounds, each taken as one site's barrier, it's 27 kJ/mol (30%) off, and orders only 16 of 21 clear pairs rightly, so it doesn't predict selectivities. Its 22 activation energies are 30 kJ/mol (51%) too low on average. No molecule tested an oxidation, fluoride's attack on Si, or any bond of Si or Ge but Si–O, and nothing tested HfO₂, ZrO₂, a low-k film or any III–V compound but AlN. For Si–Si and Si–H bonds, ωB97M-V's barriers are 4 kJ/mol (5%) off on average against five etch rates of silicon, in baths with no oxidant. H₃O⁺ has to stay beside the bond, and one of its own few waters attacks, so its barrier is probably higher than in a bath. Water's own path also runs in such a bath, so a barrier above water's doesn't mean that this etchant slows the step. In our own tests, three new searches in place of the one, with an earlier and less thorough way of following them up, moved 102 barriers by 4 kJ/mol (6%) on average, 13 of them by over 10, and by at most 26. Converging and vibrating the structures again in a triple-zeta basis on every atom moved 21 smaller cases' barriers by 1.2 kJ/mol (1.4%) on average, and by at most 4. The forces leave out the grid's response. Adding it, on a finer grid, moved 34 structures' free energies by 0.3 kJ/mol on average (0.4% of a typical barrier), and by at most 3.", "separate_reactants": {"about": "The zero of every level is the cluster alone at 1 mol/L, and the etchant together with its waters at 1 mol/L, each in the continuum.", "cluster": {"centre": "Si2", "centre's_charge": 0.74, "centre's_neighbours": [{"atoms": "Si2–Si4", "group": "SiH₃, which leaves", "length_ang": 2.352, "bond_order": 0.97, "charge": 0.37}, {"atoms": "Si2–F1", "group": "F", "length_ang": 1.648, "bond_order": 0.59, "charge": -0.6, "hydrogen_bonds_accepted": 0, "angle_from_the_leaving_atom": 108}, {"atoms": "Si2–Si3", "group": "SiH₃", "length_ang": 2.352, "bond_order": 0.97, "charge": 0.37, "angle_from_the_leaving_atom": 114}, {"atoms": "Si2–H5", "group": "H", "length_ang": 1.486, "bond_order": 0.92, "charge": -0.14, "angle_from_the_leaving_atom": 110}], "highest_filled_eV": -9.706, "lowest_empty_eV": 0.716}, "etchant_with_its_waters": {"molecules": "H₃O⁺ + 3 H₂O", "highest_filled_eV": -12.24, "imaginary_modes_counted_as_real_per_cm": ["30i"]}}, "mechanism": "associative: the centre takes a new group, and the bond breaks afterwards", "lowest_path_found": [{"point": "the reactants' complex", "molecules": "Si₃H₇F + H₃O⁺ + 3 H₂O", "energy_without_thermal_terms_by_ωB97M-V_kJ_per_mol": -22.4, "centre": "Si2", "centre's_charge": 0.71, "centre's_neighbours": [{"atoms": "Si2–Si4", "group": "SiH₃, which leaves", "length_ang": 2.353, "bond_order": 0.98, "charge": 0.38}, {"atoms": "Si2–F1", "group": "F", "length_ang": 1.659, "bond_order": 0.58, "charge": -0.58, "hydrogen_bonds_accepted": 0, "angle_from_the_leaving_atom": 108}, {"atoms": "Si2–Si3", "group": "SiH₃", "length_ang": 2.353, "bond_order": 0.98, "charge": 0.38, "angle_from_the_leaving_atom": 114}, {"atoms": "Si2–H9", "group": "H", "length_ang": 1.486, "bond_order": 0.93, "charge": -0.13, "angle_from_the_leaving_atom": 110}]}, {"point": "held point 1", "what": "No lower saddle was found for this part, in which Si2–O7 forms. In its place this is the structure relaxed with Si2–O7 held apart, from which DFT falls to the bonded side when it's let go.", "force_left_on_that_bond_eV_per_ang": 0.09, "free_energy_at_25_C_kJ_per_mol": {"ωB97M-V": 71.8, "PBE0-D3(BJ)": 74.5, "r²SCAN-D4": 74.0, "LC-ωPBE-D3(BJ)": 74.2, "CCSD(T)": 74.4, "ωB97M-V in C-PCM": 87.8}, "energy_without_thermal_terms_by_ωB97M-V_kJ_per_mol": 14.1, "centre": "Si2", "centre's_charge": 0.69, "centre's_neighbours": [{"atoms": "Si2–Si4", "group": "SiH₃, which leaves", "length_ang": 2.354, "bond_order": 0.98, "charge": 0.38}, {"atoms": "Si2–F1", "group": "F", "length_ang": 1.677, "bond_order": 0.56, "charge": -0.57, "hydrogen_bonds_accepted": 1, "angle_from_the_leaving_atom": 106}, {"atoms": "Si2–Si3", "group": "SiH₃", "length_ang": 2.351, "bond_order": 0.98, "charge": 0.39, "angle_from_the_leaving_atom": 114}, {"atoms": "Si2–O7", "group": "OH₂", "length_ang": 3.367, "bond_order": 0, "charge": -0.82, "hydrogen_bonds_accepted": 0, "angle_from_the_leaving_atom": 68}, {"atoms": "Si2–H9", "group": "H", "length_ang": 1.48, "bond_order": 0.93, "charge": -0.13, "angle_from_the_leaving_atom": 114}]}, {"point": "intermediate 1", "what": "an adduct", "molecules": "Si₃H₉OF + H₃O⁺ + 2 H₂O", "free_energy_at_25_C_kJ_per_mol": {"ωB97M-V": 58.5, "PBE0-D3(BJ)": 64.0, "r²SCAN-D4": 63.4, "LC-ωPBE-D3(BJ)": 59.9, "CCSD(T)": 67.6, "ωB97M-V in C-PCM": 69.3}, "energy_without_thermal_terms_by_ωB97M-V_kJ_per_mol": -2.1, "centre": "Si2", "centre's_charge": 0.69, "centre's_neighbours": [{"atoms": "Si2–Si4", "group": "SiH₃, which leaves", "length_ang": 2.346, "bond_order": 0.98, "charge": 0.38}, {"atoms": "Si2–F1", "group": "F", "length_ang": 1.731, "bond_order": 0.47, "charge": -0.59, "hydrogen_bonds_accepted": 1, "angle_from_the_leaving_atom": 100}, {"atoms": "Si2–Si3", "group": "SiH₃", "length_ang": 2.347, "bond_order": 0.98, "charge": 0.37, "angle_from_the_leaving_atom": 118}, {"atoms": "Si2–O8", "group": "OH₂", "length_ang": 2.341, "bond_order": 0.2, "charge": -0.75, "hydrogen_bonds_accepted": 0, "angle_from_the_leaving_atom": 81}, {"atoms": "Si2–H9", "group": "H", "length_ang": 1.477, "bond_order": 0.93, "charge": -0.13, "angle_from_the_leaving_atom": 117}], "imaginary_modes_counted_as_real_per_cm": ["80i"]}, {"point": "saddle 1", "what": "Between the two ends of its descents, Si2–Si4 breaks, H18 moves from O5 to Si4 and H23 moves from O8 to O6.", "unstable_mode_per_cm": "114i", "that_mode_mostly_changes": ["Si2–Si4", "Si4–H18"], "free_energy_at_25_C_kJ_per_mol": {"ωB97M-V": 157.8, "PBE0-D3(BJ)": 154.0, "r²SCAN-D4": 150.2, "LC-ωPBE-D3(BJ)": 167.7, "CCSD(T)": 174.8, "ωB97M-V in C-PCM": 184.1}, "energy_without_thermal_terms_by_ωB97M-V_kJ_per_mol": 87.4, "centre": "Si2", "centre's_charge": 1.14, "centre's_neighbours": [{"atoms": "Si2–Si4", "group": "SiH₃, which leaves", "length_ang": 2.93, "bond_order": 0.36, "charge": -0.1}, {"atoms": "Si2–F1", "group": "F", "length_ang": 1.675, "bond_order": 0.53, "charge": -0.63, "hydrogen_bonds_accepted": 0, "angle_from_the_leaving_atom": 166}, {"atoms": "Si2–Si3", "group": "SiH₃", "length_ang": 2.337, "bond_order": 0.95, "charge": 0.34, "angle_from_the_leaving_atom": 85}, {"atoms": "Si2–O8", "group": "OH", "length_ang": 1.698, "bond_order": 0.65, "charge": -0.83, "hydrogen_bonds_accepted": 1, "angle_from_the_leaving_atom": 91}, {"atoms": "Si2–H9", "group": "H", "length_ang": 1.478, "bond_order": 0.85, "charge": -0.17, "angle_from_the_leaving_atom": 67}], "other_changing_bonds": [{"atoms": "Si4–H18", "length_ang": 2.216, "bond_order": 0.18}, {"atoms": "O5–H18", "length_ang": 1.04, "bond_order": 0.65}, {"atoms": "O6–H23", "length_ang": 1.048, "bond_order": 0.61}, {"atoms": "O8–H23", "length_ang": 1.466, "bond_order": 0.21}]}, {"point": "the products' complex", "molecules": "Si₂H₅OF + SiH₄ + H₃O⁺ + 2 H₂O", "energy_without_thermal_terms_by_ωB97M-V_kJ_per_mol": -111.0, "centre": "Si2", "centre's_charge": 1.28, "centre's_neighbours": [{"atoms": "Si2–Si4", "group": "SiH₄, which leaves", "length_ang": 4.142, "bond_order": 0, "charge": 0.57}, {"atoms": "Si2–F1", "group": "F", "length_ang": 1.633, "bond_order": 0.61, "charge": -0.59, "hydrogen_bonds_accepted": 0}, {"atoms": "Si2–Si3", "group": "SiH₃", "length_ang": 2.352, "bond_order": 0.94, "charge": 0.33}, {"atoms": "Si2–O5", "group": "OH", "length_ang": 1.646, "bond_order": 0.76, "charge": -0.86, "hydrogen_bonds_accepted": 1}, {"atoms": "Si2–H9", "group": "H", "length_ang": 1.477, "bond_order": 0.89, "charge": -0.17}]}], "barrier": {"range_over_the_methods_kJ_per_mol": 33.9, "that_range_as_percent_of_ωB97M-V's_barrier": 21, "by_ωB97M-V_it_runs": "from the separate reactants to saddle 1", "its_parts_by_ωB97M-V_kJ_per_mol": {"energy_in_a_vacuum": 213.7, "the_continuum": -126.3, "zero_point_energy": 9.8, "thermal_enthalpy": -6.8, "minus_T_times_entropy": 67.3}, "the_same_rise_by_the_structures'_B3LYP-D4_kJ_per_mol": 173.2}, "rates": [{"celsius": 25, "barrier_by_ωB97M-V_kJ_per_mol": 157.8, "log10_of_the_rate_per_second_with_1_mol_per_L_of_etchant": {"ωB97M-V": -14.8, "PBE0-D3(BJ)": -14.2, "r²SCAN-D4": -13.5, "LC-ωPBE-D3(BJ)": -16.6, "CCSD(T)": -17.8, "ωB97M-V in C-PCM": -19.5}, "log10_of_the_dilute_rate_constant_from_the_separate_reactants_by_ωB97M-V_L_per_mol_s": -14.8}, {"celsius": 80, "barrier_by_ωB97M-V_kJ_per_mol": 169.5, "log10_of_the_rate_per_second_with_1_mol_per_L_of_etchant": {"ωB97M-V": -12.2, "PBE0-D3(BJ)": -11.6, "r²SCAN-D4": -11.1, "LC-ωPBE-D3(BJ)": -13.7, "CCSD(T)": -14.7, "ωB97M-V in C-PCM": -16.1}}, {"celsius": 160, "barrier_by_ωB97M-V_kJ_per_mol": 186.3, "log10_of_the_rate_per_second_with_1_mol_per_L_of_etchant": {"ωB97M-V": -9.5, "PBE0-D3(BJ)": -9.1, "r²SCAN-D4": -8.6, "LC-ωPBE-D3(BJ)": -10.7, "CCSD(T)": -11.6, "ωB97M-V in C-PCM": -12.7}}], "another_path": {"mechanism": "direct: no adduct of the new group was found to lie on the path", "points": ["the reactants' complex", {"point": "saddle 2", "what": "Between the two ends of its descents, Si2–O8 forms, Si2–Si4 breaks, H17 moves from O7 to O5, H18 moves from O5 to Si4 and H23 moves from O8 to O5.", "unstable_mode_per_cm": "77i", "that_mode_mostly_changes": ["Si2–Si4", "Si4–H18"], "free_energy_at_25_C_kJ_per_mol": {"ωB97M-V": 161.8, "PBE0-D3(BJ)": 159.6, "r²SCAN-D4": 154.6, "LC-ωPBE-D3(BJ)": 172.4, "CCSD(T)": 177.9, "ωB97M-V in C-PCM": 192.1}, "energy_without_thermal_terms_by_ωB97M-V_kJ_per_mol": 103.7, "centre": "Si2", "centre's_charge": 1.19, "centre's_neighbours": [{"atoms": "Si2–Si4", "group": "SiH₃, which leaves", "length_ang": 3.144, "bond_order": 0.23, "charge": -0.16}, {"atoms": "Si2–F1", "group": "F", "length_ang": 1.649, "bond_order": 0.57, "charge": -0.61, "hydrogen_bonds_accepted": 0, "angle_from_the_leaving_atom": 168}, {"atoms": "Si2–Si3", "group": "SiH₃", "length_ang": 2.342, "bond_order": 0.95, "charge": 0.34, "angle_from_the_leaving_atom": 82}, {"atoms": "Si2–O8", "group": "OH", "length_ang": 1.697, "bond_order": 0.64, "charge": -0.8, "hydrogen_bonds_accepted": 1, "angle_from_the_leaving_atom": 90}, {"atoms": "Si2–H9", "group": "H", "length_ang": 1.476, "bond_order": 0.87, "charge": -0.17, "angle_from_the_leaving_atom": 65}], "other_changing_bonds": [{"atoms": "Si4–H18", "length_ang": 2.187, "bond_order": 0.22}, {"atoms": "O5–H17", "length_ang": 1.058, "bond_order": 0.59}, {"atoms": "O5–H18", "length_ang": 1.048, "bond_order": 0.63}, {"atoms": "O7–H17", "length_ang": 1.452, "bond_order": 0.23}]}, "the products' complex"], "barrier_at_25_C_kJ_per_mol": {"ωB97M-V": 161.8, "PBE0-D3(BJ)": 159.6, "r²SCAN-D4": 154.6, "LC-ωPBE-D3(BJ)": 172.4, "CCSD(T)": 177.9, "ωB97M-V in C-PCM": 192.1}}, "net_reaction": {"about": "That bond's reaction with the neutral reagent, between separate molecules in the continuum with no explicit water, each at 1 mol/L but for water, which is pure. Against eight measured equilibria, ωB97M-V's net reactions are 28 kJ/mol (109%) too favourable for the four in which HF replaces a borate's OH, and 6 (47%) off on average for the rest.", "smiles": "F[SiH]([SiH3])[SiH3] + O >> O[SiH](F)[SiH3] + [SiH4]", "free_energy_at_25_C_kJ_per_mol": {"ωB97M-V": -112.5, "PBE0-D3(BJ)": -91.4, "r²SCAN-D4": -105.7, "LC-ωPBE-D3(BJ)": -98.5, "CCSD(T)": -107.0, "ωB97M-V in C-PCM": -116.8}, "energy_without_thermal_terms_by_ωB97M-V_kJ_per_mol": -98.6}, "other_saddles_or_held_points": {"about": "These are the structures' own B3LYP-D4 energies, with no thermal terms, above the reactants' complex. None is on the paths above.", "list": [{"between": ["intermediate 1", "an adduct"], "is_a_saddle": true, "energy_kJ_per_mol": 84.0, "changing_bonds_ang": ["O–H 1.19", "O–H 1.22"]}, {"between": ["the products' complex", "an adduct"], "is_a_saddle": true, "energy_kJ_per_mol": 128.2, "changing_bonds_ang": ["Si–Si 3.42", "Si–H 2.29", "O–H 1.02", "O–H 1.02", "O–H 1.57"]}]}, "starts_in_the_search": 9074, "series": ["Si(SiH₃)–SiH₃, with H or F on the centre, in which what changes is the number of F groups on the centre", "SiH(SiH₃)F–SiH₃ with each etchant"], "structures_ang": {"the separate cluster": ["F -0.343 1.756 -1.430", "Si 0.253 0.349 -0.811", "Si -1.535 -1.158 -0.560", "Si 1.355 0.847 1.206", "H 1.220 -0.153 -1.822", "H -0.989 -2.445 -0.057", "H -2.519 -0.628 0.420", "H -2.216 -1.387 -1.861", "H 1.949 -0.410 1.734", "H 0.391 1.387 2.200", "H 2.435 1.843 0.982"], "the reactants' complex": ["F 1.811 -0.342 0.548", "Si 1.529 1.292 0.502", "Si 0.992 1.895 -1.709", "Si -0.148 1.803 2.072", "O 0.932 -1.822 -1.843", "O -2.753 0.000 -0.835", "O -1.207 -2.022 -0.421", "O -0.229 -1.918 1.958", "H 2.819 1.910 0.905", "H 2.054 1.447 -2.646", "H 0.890 3.377 -1.751", "H -0.307 1.305 -2.116", "H -1.447 1.210 1.668", "H 0.226 1.301 3.419", "H -0.279 3.283 2.116", "H 1.214 -2.656 -2.253", "H 1.626 -1.606 -1.197", "H -0.385 -1.954 -1.026", "H -2.386 0.569 -1.532", "H -2.791 0.569 -0.049", "H -1.801 -1.203 -0.579", "H -0.860 -1.996 0.541", "H -0.200 -2.775 2.412", "H 0.701 -1.669 1.817"], "held point 1": ["F 0.438 -1.995 -1.031", "Si 0.382 -0.336 -1.268", "Si 0.980 0.073 -3.505", "Si 1.870 0.588 0.305", "O -1.058 -0.874 2.464", "O -2.064 1.565 1.190", "O -0.356 2.877 -0.581", "O -0.530 -2.990 1.268", "H -1.041 -0.015 -1.017", "H 2.394 -0.322 -3.730", "H 0.102 -0.688 -4.431", "H 0.831 1.529 -3.763", "H 2.858 -0.466 0.659", "H 1.172 1.021 1.540", "H 2.598 1.733 -0.295", "H 0.148 -3.494 1.759", "H -0.266 -0.537 2.921", "H -1.709 -1.040 3.168", "H -2.328 2.109 1.948", "H -1.712 0.742 1.584", "H -0.972 2.428 0.042", "H -0.847 2.928 -1.414", "H -0.145 -2.750 0.388", "H -0.746 -2.086 1.802"], "intermediate 1": ["F 2.215 -1.115 -0.567", "Si 0.536 -1.419 -0.276", "Si -0.428 -0.075 -1.942", "Si 0.369 -0.718 1.958", "O 1.070 2.424 0.208", "O -3.576 -0.137 0.549", "O 3.175 1.292 -0.413", "O -1.685 -2.029 0.146", "H 0.571 -2.874 -0.529", "H -1.128 -0.921 -2.945", "H -1.423 0.854 -1.346", "H 0.606 0.730 -2.647", "H 0.205 -1.886 2.863", "H -0.802 0.178 2.131", "H 1.593 0.021 2.368", "H 2.287 1.828 -0.122", "H 0.843 3.144 -0.405", "H 1.095 2.829 1.092", "H -4.474 -0.402 0.293", "H -3.374 0.624 -0.020", "H 3.842 1.375 0.294", "H 2.921 0.328 -0.481", "H -2.031 -2.693 -0.471", "H -2.409 -1.357 0.263"], "saddle 1": ["F 1.587 2.585 1.974", "Si 0.417 1.713 1.152", "Si -0.856 0.868 2.921", "Si -1.791 0.804 -0.546", "O -0.300 -1.903 0.293", "O 1.680 -0.021 -2.040", "O 0.626 -2.401 -2.058", "O 1.492 0.653 0.374", "H -0.091 2.779 0.263", "H -2.260 1.335 2.797", "H -0.836 -0.617 2.887", "H -0.340 1.299 4.253", "H -2.800 -0.241 -0.977", "H -2.688 1.887 -0.010", "H -1.367 1.369 -1.880", "H 0.447 -1.920 0.924", "H 1.276 -3.122 -2.128", "H -0.622 -0.917 0.215", "H 2.401 0.679 0.719", "H 1.264 -0.942 -2.140", "H -0.060 -2.589 -2.722", "H 0.065 -2.176 -0.627", "H 1.571 0.278 -1.042", "H 1.185 0.600 -2.606"], "the products' complex": ["F 2.621 -2.503 0.480", "Si 1.052 -2.052 0.533", "Si 0.000 -2.973 -1.358", "Si -2.437 0.160 0.237", "O 1.000 -0.407 0.538", "O 0.799 1.546 2.195", "O 0.959 1.214 -1.552", "O 0.720 3.192 0.348", "H 0.562 -2.488 1.856", "H 0.467 -4.369 -1.551", "H 0.349 -2.161 -2.552", "H -1.471 -2.965 -1.167", "H -2.009 1.408 0.914", "H -1.763 0.050 -1.079", "H -3.907 0.189 0.034", "H -2.083 -1.010 1.076", "H 1.025 0.127 -0.310", "H 1.730 1.233 -2.141", "H -0.042 1.515 2.686", "H 0.871 0.684 1.655", "H 0.194 1.047 -2.128", "H 0.768 2.590 -0.435", "H 0.725 2.318 1.445", "H -0.131 3.655 0.276"], "saddle 2": ["F 2.583 -1.322 -1.012", "Si 0.952 -1.318 -0.767", "Si 0.143 0.162 -2.392", "Si -2.112 -1.939 -0.432", "O -1.795 0.921 0.957", "O 2.475 0.934 1.790", "O 0.135 2.511 0.755", "O 1.029 -0.800 0.848", "H 0.601 -2.749 -0.840", "H 1.282 0.790 -3.122", "H -0.660 -0.616 -3.367", "H -0.685 1.239 -1.806", "H -2.015 -3.141 0.480", "H -2.017 -2.595 -1.786", "H -3.599 -1.657 -0.361", "H -2.582 1.388 0.617", "H -0.961 1.564 0.856", "H -1.692 0.040 0.399", "H 1.867 0.124 1.371", "H 3.324 1.000 1.310", "H -0.107 3.365 1.150", "H 0.928 2.215 1.237", "H 0.225 -0.866 1.389", "H 2.680 0.751 2.728"]}, "run_times": ["search by a learned potential (OrbMol-v2) plus a model of solvation (24 atoms): 1,029 s on 32 vCPUs (AMD EPYC).", "convergence of saddles, with the descents to their ends, by B3LYP-D4 in C-PCM water, in PySCF, 8 runs (24 atoms): 227 to 1,219 s each on 8 vCPUs (AMD EPYC, Intel Xeon).", "relaxation of the lowest candidates by B3LYP-D4 in C-PCM water, in PySCF, 4 runs (24 atoms): 198 to 414 s each on 8 vCPUs (AMD EPYC, Intel Xeon).", "vibrations by B3LYP-D4 in C-PCM water, in PySCF, 6 runs (24 atoms): 575 to 702 s each on 16 vCPUs (AMD EPYC, Intel Xeon).", "def2-TZVPD single points in PySCF, in four functionals in SMD water, and in ωB97M-V also in C-PCM and a vacuum, 14 runs (3 to 24 atoms): 18 to 705 s each on 4 vCPUs (AMD EPYC, Intel Xeon).", "search by a learned potential (OrbMol-v2) plus a model of solvation, 3 runs (11 to 13 atoms): 21 to 310 s each on 16 vCPUs (AMD EPYC, Intel Xeon).", "relaxation of the lowest candidates by B3LYP-D4 in C-PCM water, in PySCF, 5 runs (3 to 13 atoms): 15 to 107 s each on 4 vCPUs (AMD EPYC).", "vibrations by B3LYP-D4 in C-PCM water, in PySCF, 5 runs (3 to 13 atoms): 7 to 182 s each on 4 vCPUs (AMD EPYC, Intel Xeon).", "search by a learned potential (OrbMol-v2) plus a model of solvation, 3 runs (3 to 9 atoms): 10 to 238 s each on 4 vCPUs (AMD EPYC)."]}